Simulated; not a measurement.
{"reaction": "[Fe(C₂H₅NO₂)(OH)(H₂O)₄]²⁺ + e⁻ ⇌ [Fe(C₂H₄NO₂)(H₂O)₄]⁺ + H₂O", "what": "Reduction of Fe(III) with 1 × glycinate, at a net charge of +2, to Fe(II), with no proton", "ligand": {"name": "glycinate", "as_a_neutral_molecule": "C₂H₅NO₂", "SMILES_without_its_movable_protons,_and_with_its_donors_numbered": "[NH2:1]CC([O-:2])=[O:3]"}, "about": "An equilibrium in water at 25 °C and infinite dilution, of the sort that decides what wet etches, cleans and polishes dissolve and keep in solution. A complex here has one central atom, and is given in its lowest form found, with whatever number of bound waters that has. Ions and ligands are crossed to fill series, so many of these species would really precipitate, polymerise or react further, or form too slowly to be seen, and none of that is considered.", "series": ["Reduction of M(III) with 1 × glycinate, at a net charge of +2, to M(II), with no proton", "Reduction of Fe(III) with 1 × L, at a net charge of +2, to Fe(II), with no proton", "Reduction of Fe(III) with n × glycinate, at a net charge of +3 − n, to Fe(II), with no proton", "Reduction of Fe(III) with 1 × glycinate, at a net charge of q, to Fe(II), with no proton"], "method": {"solvent": "There are two models of the water, both inside a continuum. The fuller one gives each solute 12 explicit outer waters, beyond any that are bound to its centre. The other has no outer waters. The continuum has no hydrogen bonds, and hydrates small or highly charged ions too weakly, so without outer waters a reaction that neutralises charge is often too favourable by many powers of ten.", "structures": "The learned potential OrbMol-v2, with a cheap continuum and corrections from DFT, searched the number of bound waters, the donors, the protons' places, the shape and the conformation. The lowest forms were then relaxed in B3LYP-D4 by PySCF, in C-PCM water with SMD's radii, with def2-SVP on H to F, def2-TZVP on heavier atoms (less the main groups' f functions), and diffuse functions on N, chalcogens and halogens. They were ranked by their free energy in ωB97M-V, the main method, less 8 kJ/mol for each bound water, which is our estimate of its gain from outer waters. The lowest was given outer waters, as were any close second and any likely form with one or two more bound waters, which may last only among outer ones. The lowest of those was then taken, by that method and the potential's vibrations, or by DFT's own where those were in doubt. It's used in every method. The model with no outer waters uses the form from which that cluster was begun, which needn't be its own lowest. Except under its clusters, a species is described below as it is with no outer waters.", "outer_waters": "The learned potential searched about 250 arrangements of the outer waters on that form, and B3LYP-D4 relaxed the whole of the likeliest cluster in which the solute keeps its protons and ligands. Its vibrations are from one-sided differences of DFT's forces, less the potential's estimate of their anharmonic error. A solute X has the chemical potential of X(H₂O)₁₂, less that of (H₂O)₁₂ at a twelfth of the liquid's concentration. One minimum so stands for the liquid's many arrangements. Bound waters may come off as it relaxes, which leaves more than 12 outer ones, and those further ones are subtracted at water's own chemical potential. The solute's conformation isn't searched again among the waters, so it may keep an inner hydrogen bond that they would really open. A free ligand, or an ion with only water's ligands, usually has the mean of two or three independent searches. Any CCSD(T) value with outer waters is ωB97M-V's, plus what CCSD(T) changes in the reaction without them, in which each proton is for this counted as H₃O⁺ less H₂O. There is none if a species has another form among the waters.", "free_energies": "All methods share the terms for nuclear motion: a rigid rotor with B3LYP-D4's unscaled harmonic vibrations, from differences of its forces, with Grimme's free-rotor entropy for modes under about 100 cm⁻¹. Small imaginary wavenumbers, which waters' nearly free turns often give, count as real. The terms include the spin's multiplicity and the symmetry number, which for a complex and its clusters is that of its donors on the nearest ideal polyhedron, halved if it's chiral and its ligand isn't. A linear complex has the whole molecule's, if that is larger. Other forms, conformers and orbital degeneracy aren't counted. Solutes are at 1 mol/L, and water is the pure liquid.", "stand_ins": "So it searched again, with a closed-shell element standing in for the centre, for the forms of [Fe(C₂H₅NO₂)(OH)(H₂O)₄]²⁺. DFT relaxed both results with the real element, and the second was taken if it was clearly lower or a new form.", "energies": "Final energies are single points by PySCF, in the def2-TZVPD basis with density fitting, in SMD's continuum of water at 25 °C, with SMD18's radii for Br and I and at least 2 Å for each metal. Elements past Kr have def2's scalar-relativistic core potentials, and there is no other relativity, no spin–orbit coupling and no counterpoise correction. The second continuum is C-PCM, with 1.2 times the van der Waals radii (1.32 Å for H, and at least 2.4 Å for metals) and no surface tensions. The values in a vacuum are on the same structures. There most ions with two or more negative charges don't bind their last electrons, which only the basis holds in. ωB97M-V was repeated in def2-QZVPPD, as a check of the basis. Psi4 repeated ωB97M-V as a second code, with PCMSolver's IEF-PCM on the same spheres, in the median of five tilings. It began from PySCF's orbitals in a small basis, and took from PySCF SMD's surface tensions and any core potentials' integrals. Open shells are unrestricted. Several fillings of the centre's open shell were tried where its levels lie close.", "water": "With outer waters, a water molecule's chemical potential is the step from (H₂O)₁₂ to (H₂O)₁₃, by the means of about 16 searches of each. Without them, it's that of one molecule in the continuum, at 55.34 mol/L.", "protons": "With outer waters, the proton's chemical potential is calculated, as the step from (H₂O)₁₂ to H⁺(H₂O)₁₂. Without them it isn't calculated: its hydration free energy is −1112.5 kJ/mol, which Tissandier and colleagues derived from measurements (as given by Kelly, Cramer and Truhlar, J. Phys. Chem. B 111, 408).", "electrons": "The electron is at the standard hydrogen electrode, with H₂ gas at 1 bar calculated in the same method.", "properties": "Charges, spins and Wiberg's bond orders are of ωB97M-V's orbitals in SMD, in intrinsic atomic orbitals that are built on the free atoms' Hartree–Fock orbitals. The frontier levels are that calculation's too, where the lowest empty one is often a diffuse state, and the dipole is about the centre of mass.", "tests": "Of 464 species that were searched again with twice the starts, 13 came out over 14 kJ/mol lower with outer waters, which is 2.5 powers of ten in a constant, and 13 as much higher. The largest fall was 25 kJ/mol. Of 925 searches of outer waters on ions that had several, 1 ended over 25 kJ/mol above their middle one, or the lower of two. Such a stray is left out, but wouldn't be noticed in a complex with a ligand, which nearly always has only one. In 189 reactions with no outer waters, ωB97M-V/def2-QZVPPD was 2.9 kJ/mol from the main method on average (4.2% of their free energies' mean size). In 189 reactions with no outer waters, ωB97M-V by Psi4 was 0.9 kJ/mol from the main method on average (1.3% of their free energies' mean size).", "runs": "The runs below include those on rival forms, whose warnings needn't apply to the forms that are used."}, "results": [{"model": "with 12 outer waters", "equation": "[Fe(C₂H₅NO₂)(OH)(H₂O)₄]²⁺ + e⁻ ⇌ [Fe(C₂H₄NO₂)(H₂O)₄]⁺ + H₂O", "known_error": "Against 76 potentials that were measured, or follow from measured constants, ωB97M-V's values with 12 outer waters were 0.20 V off on average (34% of their mean size), with a mean error of +0.12. The other methods' average misses were: PBE0-D3(BJ) 0.19, r²SCAN-D4 0.31, CCSD(T) 0.08 (on 12). Between like-charged cases that differ only in the ion or the ligand, the 104 changes were off by 35% of their measured mean size, and 96% of the 83 of 0.2 V or more had the right sign. Within one oxidation state, the 46 changes were off by 14% of their measured mean size, and 100% of the 35 of 0.2 V or more had the right sign. The check of ωB97M-V, whose marks were 0.3 V, 50% and 85%, was passed. For the 13 with this case's charges, the mean error was +0.08, with a standard deviation of 0.17. For the 5 with this ion, the mean error was +0.23, with a standard deviation of 0.18. Too few have this ligand to give an error for those.", "scatter": "Independent searches of one solute's outer waters scatter by about 6 kJ/mol, which here is a standard deviation of about 0.08 in the value.", "standard potential against the hydrogen electrode, in V": {"ωB97M-V": 0.74, "PBE0-D3(BJ)": 0.66, "r²SCAN-D4": 0.03}, "agreement": "The 3 methods agree in sign, and span 0.71, or 96% of ωB97M-V's value. They share the structures and the model of the water, whose errors aren't in that spread."}, {"model": "with no outer waters", "equation": "[Fe(C₂H₅NO₂)(OH)(H₂O)₄]²⁺ + e⁻ ⇌ [Fe(C₂H₄NO₂)(H₂O)₄]⁺ + H₂O", "known_error": "Against 76 potentials that were measured, or follow from measured constants, ωB97M-V's values with no outer waters were 0.47 V off on average (83% of their mean size), with a mean error of +0.43. The other methods' average misses were: PBE0-D3(BJ) 0.36, r²SCAN-D4 0.27, LC-ωPBE-D3(BJ) 0.44, CCSD(T) 0.29 (on 12). Between like-charged cases that differ only in the ion or the ligand, the 104 changes were off by 29% of their measured mean size, and 99% of the 83 of 0.2 V or more had the right sign. Within one oxidation state, the 46 changes were off by 18% of their measured mean size, and 100% of the 35 of 0.2 V or more had the right sign. The check of ωB97M-V, whose marks were 0.3 V, 50% and 85%, was missed. For the 13 with this case's charges, the mean error was +0.54, with a standard deviation of 0.17. For the 5 with this ion, the mean error was +0.36, with a standard deviation of 0.45. Too few have this ligand to give an error for those.", "standard potential against the hydrogen electrode, in V": {"ωB97M-V": 1.26, "PBE0-D3(BJ)": 0.93, "r²SCAN-D4": 0.34, "LC-ωPBE-D3(BJ)": 1.25}, "agreement": "The 4 methods agree in sign, and span 0.92, or 73% of ωB97M-V's value. They share the structures and the model of the water, whose errors aren't in that spread.", "in_another_continuum": {"ωB97M-V in C-PCM": 1.4}, "repeats": {"ωB97M-V": 1.262, "ωB97M-V/def2-QZVPPD": 1.219, "ωB97M-V by Psi4": 1.268}}], "free_energy's_parts_kJ_per_mol, with H₂ as the reductant": {"ωB97M-V energy in a vacuum": 623.2, "ωB97M-V SMD solvation": 424.7, "the protons' cited hydration": -1112.5, "B3LYP-D4 nuclear motion, with spin and symmetry": -57.1, "total with no outer waters": -121.8, "ωB97M-V change to the model with outer waters": 50.5, "total with 12 outer waters": -71.3}, "species": [{"species": "[Fe(C₂H₅NO₂)(OH)(H₂O)₄]²⁺", "spin": "sextet", "spins_tried": ["sextet"], "ωB97M-V_⟨S²⟩": 8.757, "coordination_number": 6, "shape": "octahedral", "opposite_each_other": ["H₂O and H₂O", "H₂O and OH", "H₂O and carboxyl O of C₂H₅NO₂"], "bonds_to_the_centre": [{"donor": "carboxyl O of C₂H₅NO₂", "B3LYP-D4_lengths_Å": [2.015], "ωB97M-V_bond_orders": [0.29]}, {"donor": "OH", "B3LYP-D4_lengths_Å": [1.841], "ωB97M-V_bond_orders": [0.68]}, {"donor": "H₂O", "B3LYP-D4_lengths_Å": [2.075, 2.108, 2.12, 2.203], "ωB97M-V_bond_orders": [0.24, 0.2, 0.2, 0.15]}], "ωB97M-V_charges_e": {"Fe": 1.91, "C₂H₅NO₂": 0.29, "H₂O, on average": 0.09, "OH": -0.57}, "ωB97M-V_spin_on_the_centre": 4.31, "the_ligands'_movable_protons_are_on": {"amine N": 1}, "most_positive_proton": {"on": "O", "ωB97M-V_charge_e": 0.446, "B3LYP-D4_bond_length_Å": 0.972}, "ωB97M-V_levels_eV": {"highest filled": -10.878, "lowest empty": -1.366}, "ωB97M-V_dipole_D": 17.94, "ωB97M-V_SMD_solvation_energy_kJ_per_mol": -926.6, "B3LYP-D4_zero_point_energy_kJ_per_mol": 510.7, "symmetry_number": 1, "searched": {"relaxations by the learned potential": 880, "constitutions ranked by DFT": 111, "forms that DFT began to relax": 35}, "other_forms": [{"form": "[Fe(C₂H₄NO₂)(H₂O)₄]²⁺", "spin": "sextet", "shape": "octahedral", "donors": {"amine N of C₂H₄NO₂": 1, "carboxyl O of C₂H₄NO₂": 1, "H₂O": 4}, "free_energy_above_it_with_no_outer_waters_kJ_per_mol": {"ωB97M-V": 11.4, "PBE0-D3(BJ)": 11.3, "r²SCAN-D4": 21.7, "LC-ωPBE-D3(BJ)": 7.9}}, {"form": "[Fe(C₂H₅NO₂)(OH)(H₂O)₃]²⁺", "spin": "sextet", "shape": "octahedral", "donors": {"carboxyl O of C₂H₅NO₂": 2, "H₂O": 3, "OH": 1}, "the_ligands'_movable_protons_are_on": {"amine N": 1}, "free_energy_above_it_with_no_outer_waters_kJ_per_mol": {"ωB97M-V": 11.8, "PBE0-D3(BJ)": 14.1, "r²SCAN-D4": 14.4, "LC-ωPBE-D3(BJ)": 8.8}}], "B3LYP-D4_harmonic_wavenumbers_cm⁻¹": "18i 6 40 63 80 98 114 119 125 132 157 161 176 186 199 202 204 220 238 262 297 340 363 376 386 424 441 454 529 540 590 598 611 616 622 648 674 884 887 965 1042 1101 1106 1333 1365 1401 1456 1489 1560 1564 1573 1578 1582 1584 1637 3073 3108 3175 3410 3491 3493 3729 3739 3744 3774 3785 3804 3819 3820", "B3LYP-D4_atoms_Å": "Fe 0.000 0.000 0.000; N 1.034 -2.599 -3.652; C 0.491 -3.480 -2.587; C 0.116 -2.705 -1.335; O 0.353 -1.448 -1.356; O -0.379 -3.336 -0.385; H 1.304 -3.151 -4.478; H 0.343 -1.899 -3.958; H -0.395 -3.996 -2.978; H 1.252 -4.230 -2.334; O -0.553 -1.430 1.398; O 0.169 1.415 -1.570; O -0.825 1.506 1.223; O 1.708 0.248 0.641; O -2.110 -0.089 -0.628; H 1.868 -2.084 -3.334; H -0.598 -2.293 0.884; H -1.417 -1.298 1.822; H 0.121 1.045 -2.468; H -0.468 2.150 -1.547; H -0.248 2.243 1.481; H -1.675 1.893 0.952; H 2.291 0.899 0.218; H -2.275 0.219 -1.534; H -2.498 -0.979 -0.582", "its_clusters_with_outer_waters": [{"hydrogen_bonds_given_to_the_outer_waters": 11, "hydrogen_bonds_taken_from_them": 4, "ωB97M-V_charge_on_them_e": 0.53, "B3LYP-D4_bonds_to_the_centre_Å": {"carboxyl O of C₂H₅NO₂": [1.986], "OH": [1.866], "H₂O": [2.053, 2.111, 2.125, 2.207]}, "ωB97M-V_chemical_potential_less_that_with_no_outer_waters_kJ_per_mol": -45.2}], "the_first_cluster's_B3LYP-D4_atoms_Å": "Fe 0.000 0.000 0.000; N 1.186 -3.375 -2.540; C 0.501 -4.047 -1.414; C -0.009 -3.032 -0.404; O 0.049 -1.822 -0.787; O -0.442 -3.411 0.703; H 1.564 -4.079 -3.210; H 0.545 -2.735 -3.049; H -0.347 -4.633 -1.797; H 1.201 -4.736 -0.923; O -0.604 -0.913 1.822; O 0.193 0.664 -1.995; O -0.336 1.847 0.832; O 1.826 0.016 0.380; O -2.153 -0.014 -0.483; H 1.974 -2.779 -2.187; H -0.659 -1.883 1.631; H -1.508 -0.628 2.101; H -0.156 0.006 -2.660; H -0.166 1.566 -2.218; H 0.187 2.613 0.469; H -1.257 2.175 1.009; H 2.344 0.831 0.206; H -2.479 0.825 -0.905; H -2.680 -0.099 0.346; O -0.580 -1.298 -3.665; H -0.745 -1.115 -4.602; H -1.449 -1.594 -3.285; O 2.848 0.842 -2.860; H 1.888 0.792 -2.646; H 2.902 1.190 -3.763; O -0.599 3.197 -2.363; H 0.018 3.583 -1.692; H -0.416 3.646 -3.202; O -2.843 -1.966 -2.327; H -2.638 -1.331 -1.602; H -2.762 -2.843 -1.922; O 3.280 2.273 -0.582; H 4.193 2.528 -0.385; H 3.292 1.849 -1.475; O 3.151 -1.619 -1.457; H 3.239 -0.913 -2.127; H 2.676 -1.151 -0.727; O -2.865 2.685 1.258; H -3.019 3.566 1.631; H -3.107 2.733 0.302; O -3.123 0.092 2.079; H -3.189 1.071 1.992; H -3.944 -0.216 2.491; O 1.083 3.796 -0.321; H 1.234 4.648 0.115; H 1.971 3.362 -0.421; O -3.015 2.364 -1.439; H -3.739 2.446 -2.078; H -2.219 2.777 -1.856; O 2.208 -5.405 -4.258; H 1.585 -5.687 -4.947; H 3.011 -5.157 -4.745; O -0.434 -6.086 1.446; H -0.450 -5.147 1.153; H -1.133 -6.514 0.930"}, {"species": "[Fe(C₂H₄NO₂)(H₂O)₄]⁺", "spin": "quintet", "spins_tried": ["quintet"], "ωB97M-V_⟨S²⟩": 6.006, "coordination_number": 6, "shape": "octahedral", "opposite_each_other": ["H₂O and H₂O", "H₂O and amine N of C₂H₄NO₂", "H₂O and carboxyl O of C₂H₄NO₂"], "bonds_to_the_centre": [{"donor": "carboxyl O of C₂H₄NO₂", "B3LYP-D4_lengths_Å": [2.059], "ωB97M-V_bond_orders": [0.23]}, {"donor": "amine N of C₂H₄NO₂", "B3LYP-D4_lengths_Å": [2.198], "ωB97M-V_bond_orders": [0.19]}, {"donor": "H₂O", "B3LYP-D4_lengths_Å": [2.172, 2.177, 2.192, 2.197], "ωB97M-V_bond_orders": [0.15, 0.15, 0.14, 0.14]}], "ωB97M-V_charges_e": {"Fe": 1.41, "C₂H₄NO₂": -0.75, "H₂O, on average": 0.08}, "ωB97M-V_spin_on_the_centre": 3.78, "most_positive_proton": {"on": "O", "ωB97M-V_charge_e": 0.433, "B3LYP-D4_bond_length_Å": 0.971}, "ωB97M-V_levels_eV": {"highest filled": -8.55, "lowest empty": 0.449}, "ωB97M-V_dipole_D": 23.27, "ωB97M-V_SMD_solvation_energy_kJ_per_mol": -471.1, "B3LYP-D4_zero_point_energy_kJ_per_mol": 436.4, "symmetry_number": 1, "searched": {"relaxations by the learned potential": 528, "constitutions ranked by DFT": 91, "forms that DFT began to relax": 12}, "other_forms": [{"form": "[Fe(C₂H₄NO₂)(H₂O)₃]⁺", "spin": "quintet", "shape": "trigonal bipyramidal", "donors": {"amine N of C₂H₄NO₂": 1, "carboxyl O of C₂H₄NO₂": 1, "H₂O": 3}, "free_energy_above_it_with_no_outer_waters_kJ_per_mol": {"ωB97M-V": 14.7, "PBE0-D3(BJ)": 9.7, "r²SCAN-D4": 13.9, "LC-ωPBE-D3(BJ)": 8.8}}], "B3LYP-D4_harmonic_wavenumbers_cm⁻¹": "44 69 74 82 92 109 114 117 125 128 140 150 157 163 218 232 253 280 291 303 317 325 337 356 406 469 490 507 522 526 552 585 718 909 930 1038 1077 1157 1312 1350 1393 1432 1571 1575 1580 1583 1590 1625 3062 3118 3491 3561 3752 3755 3757 3758 3829 3831 3833 3834", "B3LYP-D4_atoms_Å": "Fe 0.000 0.000 0.000; N 1.280 1.769 0.255; C 2.079 1.924 -0.970; C 1.390 1.303 -2.189; O 0.453 0.457 -1.955; O 1.784 1.612 -3.327; H 0.685 2.588 0.395; H 1.889 1.716 1.073; H 3.032 1.385 -0.848; H 2.324 2.975 -1.192; O 1.697 -1.376 0.228; O -1.859 1.160 0.024; O -0.341 -0.317 2.126; O -1.208 -1.718 -0.552; H 2.382 -1.142 0.874; H 1.493 -2.310 0.396; H -1.916 1.917 0.629; H -2.691 0.674 0.141; H 0.449 -0.440 2.678; H -0.871 0.361 2.577; H -0.896 -2.598 -0.285; H -2.155 -1.704 -0.338", "its_clusters_with_outer_waters": [{"hydrogen_bonds_given_to_the_outer_waters": 8, "hydrogen_bonds_taken_from_them": 5, "ωB97M-V_charge_on_them_e": 0.23, "B3LYP-D4_bonds_to_the_centre_Å": {"carboxyl O of C₂H₄NO₂": [2.096], "amine N of C₂H₄NO₂": [2.2], "H₂O": [2.166, 2.173, 2.207, 2.214]}, "ωB97M-V_chemical_potential_less_that_with_no_outer_waters_kJ_per_mol": -10.7}], "the_first_cluster's_B3LYP-D4_atoms_Å": "Fe 0.000 0.000 0.000; N 1.143 1.859 -0.274; C 1.657 1.931 -1.649; C 0.894 0.999 -2.589; O 0.277 0.016 -2.078; O 0.934 1.237 -3.825; H 0.500 2.634 -0.099; H 1.902 1.953 0.401; H 2.704 1.588 -1.667; H 1.641 2.952 -2.056; O 1.808 -1.109 0.475; O -1.897 1.093 -0.329; O -0.333 0.295 2.119; O -1.160 -1.878 -0.008; H 2.018 -1.004 1.434; H 1.691 -2.071 0.300; H -2.191 1.524 0.503; H -2.602 0.476 -0.634; H 0.506 0.221 2.637; H -0.780 1.159 2.295; H -1.399 -2.113 0.921; H -2.015 -1.704 -0.476; O -1.625 3.562 -1.663; H -1.671 2.624 -1.381; H -1.103 3.590 -2.498; O -1.857 2.510 2.059; H -2.503 2.783 2.728; H -1.503 3.345 1.653; O -2.780 -1.482 -3.939; H -2.163 -0.855 -4.399; H -2.342 -2.345 -3.989; O 0.982 -3.602 -0.368; H 0.106 -3.155 -0.340; H 0.912 -4.331 0.267; O 0.839 -2.920 4.051; H -0.042 -2.727 3.652; H 0.674 -3.006 5.002; O -0.191 3.770 -4.054; H -0.798 3.772 -4.809; H 0.270 2.902 -4.101; O 4.165 0.378 4.542; H 3.940 1.037 5.218; H 4.800 0.832 3.964; O -3.341 -0.985 -1.355; H -3.169 -1.145 -2.323; H -4.252 -1.270 -1.187; O -1.457 -2.121 2.707; H -2.327 -2.148 3.133; H -1.204 -1.167 2.658; O -1.167 0.273 -5.256; H -0.366 0.562 -4.746; H -0.820 -0.115 -6.073; O 1.982 -0.583 3.150; H 2.751 -0.238 3.660; H 1.676 -1.409 3.599; O -0.935 4.675 0.707; H -1.103 4.344 -0.214; H 0.022 4.817 0.761"}], "run_times": ["a search by a learned potential (OrbMol-v2, with a cheap continuum), with single points by B3LYP-D4 in C-PCM water in PySCF, 4 runs (3 to 28 atoms): 18 to 917 s each on 8 vCPUs (AMD EPYC).", "relaxation of the likeliest forms by B3LYP-D4 in C-PCM water, in PySCF, 7 runs (25 to 28 atoms): 286 to 2,186 s each on 16 vCPUs (AMD EPYC, Intel Xeon).", "a search by a learned potential (OrbMol-v2, with a cheap continuum), with single points and forces by B3LYP-D4 in C-PCM water in PySCF, 4 runs (25 to 28 atoms): 989 to 1,536 s each on 8 vCPUs (AMD EPYC, Intel Xeon).", "a search by a learned potential (OrbMol-v2, with a cheap continuum and a closed-shell stand-in for the centre), with single points and forces by B3LYP-D4 in C-PCM water in PySCF (25 atoms): 1,094 s on 8 vCPUs (AMD EPYC).", "relaxation of the likeliest forms by B3LYP-D4 in C-PCM water, in PySCF (3 atoms): 17 s on 4 vCPUs (AMD EPYC).", "vibrations by B3LYP-D4 in C-PCM water, in PySCF, 2 runs (2 to 3 atoms): 5 to 7 s each on 4 vCPUs (AMD EPYC).", "def2-TZVPD single points in PySCF, in four functionals in SMD water, and in ωB97M-V also in C-PCM and a vacuum, 16 runs (2 to 25 atoms): 5 to 1,588 s each on 4 vCPUs (AMD EPYC, Intel Xeon).", "vibrations by B3LYP-D4 in C-PCM water, in PySCF, 5 runs (19 to 25 atoms): 489 to 1,146 s each on 16 vCPUs (AMD EPYC, Intel Xeon).", "a search of outer waters by a learned potential (OrbMol-v2, with a cheap continuum), 2 runs (58 to 61 atoms): 1,035 to 1,090 s each on 32 vCPUs (AMD EPYC).", "relaxation with outer waters by B3LYP-D4 in C-PCM water, in PySCF, 2 runs (58 to 61 atoms): 1,219 to 1,280 s each on 32 vCPUs (AMD EPYC).", "vibrations with outer waters by B3LYP-D4 in C-PCM water, in PySCF, 9 runs (58 to 61 atoms): 1,743 to 2,292 s each on 32 vCPUs (AMD EPYC, Intel Xeon).", "def2-TZVPD single points in PySCF, in three functionals in SMD water, 2 runs (58 to 61 atoms): 1,278 to 1,507 s each on 32 vCPUs (AMD EPYC).", "relaxation by B3LYP-D4 in C-PCM water, in PySCF (2 atoms): 17 s on 4 vCPUs (AMD EPYC).", "ωB97M-V/def2-QZVPPD single point in SMD water, in PySCF (25 atoms): 498 s on 16 vCPUs (Intel Xeon).", "ωB97M-V/def2-QZVPPD single point in SMD water, in PySCF (22 atoms): 376 s on 8 vCPUs (AMD EPYC).", "ωB97M-V/def2-QZVPPD single point in SMD water, in PySCF, 2 runs (2 to 3 atoms): 5 to 8 s each on 4 vCPUs (AMD EPYC)."]}